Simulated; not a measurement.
{"formula": "RbWOBr4", "space_group": "C2/m", "property": "band gap", "method": {"name": "HSE06, without phonons or spin–orbit coupling", "program": "dft", "known_error": "In our one test on a magnet of a 4d or 5d metal HSE06's gap was about 2 eV wider than the measured one, and in 44 magnetic insulators of 3d metals it missed by 0.7 eV on average."}, "notes": ["Whether the gap is direct is judged in the zone of the magnetic cell, which is twice as large as the crystal's primitive cell and folds its bands.", "Spin–orbit coupling, which is left out, may change this gap.", "An atomic sphere holds only a third to three quarters of a 4d or 5d ion's spin.", "The remaining notes are on the crystal's structure and ground state.", "The magnetic orders were compared without spin–orbit coupling, which is strong on W, and can change which is lowest.", "r²SCAN+U+rVV10 can choose the wrong magnetic order, or give one to a crystal that really has none.", "A U can give moments to a compound with one d electron that really has none, as it does the metal SrVO₃, and VO₂, whose ions really pair."], "caution": "The crystal's structure or ground state is in some doubt; see the notes after the results.", "structure": {"cell": {"a": 13.301, "b": 3.795, "c": 8.024, "beta": 108.61}, "sites": [["Rb", "2a", 0, 0, 0], ["W", "2d", 0, 0.5, 0.5], ["O", "2c", 0, 0, 0.5], ["Br", "4i", 0.3532, 0, 0.2039], ["Br", "4i", 0.3611, 0, 0.6536]], "relaxed_in": "r²SCAN+U+rVV10 (U = 3 eV on W)", "starting_structure": "a calculated one, made by putting other elements into a structure from the Materials Project or the Crystallography Open Database and relaxing it with the learned potential PET-OMat"}, "values": {"band_gap_eV": 1.16, "gap_type": "indirect", "least_direct_gap_eV": 1.21, "band_gap_with_spin_orbit_eV": null, "sizes_of_the_largest_moments_within_atomic_spheres_μB": {"W": 0.41}}, "ground_state": {"method": "r²SCAN+U+rVV10", "program": "dft", "energy_above_hull_meV_per_atom": 15, "band_gap_eV": 1.19, "band_gap_with_spin_orbit_eV": 1.18, "magnetic_order": "antiferromagnetic"}, "notes_on_the_results": {"notes": ["HSE06 with spin–orbit coupling isn't set up here for magnets. The change that the coupling makes in r²SCAN+U+rVV10 would leave a gap of 1.15 eV, but what it does to this partly filled shell there needn't hold in HSE06.", "The remaining notes are on the crystal's structure and ground state.", "The gap in r²SCAN+U+rVV10 may be too narrow, but a U on Mo or W can also open a gap in a crystal that is really a metal."]}, "run_times": {"this_property": ["HSE06 single point with band energies, 2 runs (14 atoms, 24 k-points, bands at 4 k-points, spin-polarised): 28 to 32 s each on 16 vCPUs (AMD EPYC).", "PBEsol+U single point, 2 runs (14 atoms, 12 k-points, spin-polarised): 7 s each on 4 vCPUs (AMD EPYC).", "PBEsol+U search for the lowest filling of the orbitals (14 atoms, 12 k-points, spin-polarised, light settings): 33 s on 4 vCPUs (AMD EPYC).", "Together these used 19 vCPU-minutes."]}}